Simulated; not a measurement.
{"formula": "YZnGa5", "space_group": "P4/mmm", "property": "relaxed structure and formation energy", "method": {"name": "r²SCAN", "program": "dft", "known_error": "On alloys and other crystals with few anions or none in our tests, it missed measured formation enthalpies by 0.05 eV per atom and volumes by 1.5% on average. Its competing phases and elements may have used any of our builds. Put on one zero, their energies agreed within 0.13 meV per atom in nine of ten, but about one magnetic run in fifty ended in another state."}, "notes": ["A learned potential took the relaxation's first steps, and DFT finished it. No distortion of lower symmetry was looked for, except any that an order of spins or orbitals brings, so the crystal may be unstable against one.", "The hull is built from a list of measured and predicted phases of these elements, in the same method. Most of those were relaxed by a learned potential and then loosely by DFT, which in a few left the potential's cell as it was.", "In our tests the cohesive energies of 22 transition metals missed by 0.4 eV per atom on average, and a compound carries its elements' errors in proportion.", "The states at the Fermi level are averaged over about 0.1 eV.", "A label such as Ga1 counts that element's sites, in the structure's order.", "The formation energy is relative to hcp Y (ferromagnetic in r²SCAN, unlike the real metal; the moments lower that metal by about 40 meV per Y atom), hcp Zn and α-Ga.", "Our list of phases has no other structure of this formula, so none was compared."], "values": {"formation_energy_eV_per_atom": -0.253, "energy_above_hull_meV_per_atom": 106, "cohesive_energy_eV_per_atom": 3.08, "band_gap_eV": 0.0, "states_at_fermi_level_per_eV_per_atom": 0.3, "unenhanced_sommerfeld_coefficient_mJ_per_K2_per_mol_of_atoms": 0.7, "density_g_per_cm3": 6.32, "volume_Å3_per_atom": 18.88, "magnetic_order": "none", "dimensions_of_bonding": 3, "is_polar": false, "nearest_neighbours_Å": {"Zn–Ga": 2.6, "Ga–Ga": 2.7, "Y–Ga": 2.99}, "neighbours": {"Y": "12 Ga (8 at 2.99 and 4 at 3.14 Å) and 2 Zn at 3.35 Å", "Zn": "8 Ga at 2.60 Å and 2 Y at 3.35 Å", "Ga1": "8 Ga at 2.99 Å and 4 Y at 3.14 Å [cuboctahedron]", "Ga2": "2 Zn at 2.60 Å, 7 Ga (1 at 2.70, 2 at 2.99 and 4 at 3.14 Å) and 2 Y at 2.99 Å"}, "lowest_mixture_of_other_formulas": [{"formula": "YGa6", "space_group": "P4/nbm", "share_of_atoms": 0.5, "formation_energy_eV_per_atom": -0.345, "structure_is_from": "the Materials Project"}, {"formula": "YZn2Ga2", "space_group": "I4/mmm", "share_of_atoms": 0.357, "formation_energy_eV_per_atom": -0.524, "structure_is_by_analogy": true}, {"formula": "Ga", "share_of_atoms": 0.143}], "energy_above_that_mixture_meV_per_atom": 106}, "structure": {"cell": {"a": 4.442, "c": 6.7}, "sites": [["Y", "1a", 0, 0, 0], ["Zn", "1b", 0, 0, 0.5], ["Ga", "1c", 0.5, 0.5, 0], ["Ga", "4i", 0, 0.5, 0.2984]], "relaxed_in": "r²SCAN", "before_relaxation": {"source": "a calculated one from the Alexandria database", "space_group": "P4/mmm", "cell": {"a": 4.491, "c": 6.776}, "sites": [["Y", "1a", 0, 0, 0], ["Zn", "1b", 0, 0, 0.5], ["Ga", "1c", 0.5, 0.5, 0], ["Ga", "4i", 0, 0.5, 0.2983]]}}, "notes_on_the_results": {"notes": ["No moments survive from a start with parallel spins.", "Its electrons could fill whole bands, but these overlap the next by at least 1.81 eV."]}, "run_times": {"relaxation_and_ground_state": ["The learned potential PET-MAD, first guess at the structure, which DFT may not use (7 atoms): 17 s on 4 vCPUs (AMD EPYC).", "r²SCAN single point, 4 runs (7 atoms): from 6 s (256 k-points, light settings) to 12 s (640 k-points) on 4 vCPUs (AMD EPYC), summing to 36 s.", "r²SCAN relaxation (7 atoms, 294 k-points, 5 steps): 13 s on 4 vCPUs (AMD EPYC).", "r²SCAN relaxation (7 atoms, 640 k-points, 6 steps): 8 s on 16 vCPUs (AMD EPYC).", "r²SCAN single point with band energies (7 atoms, 384 k-points, bands at 160 k-points): 15 s on 4 vCPUs (AMD EPYC).", "Together these used 7.5 vCPU-minutes."]}}